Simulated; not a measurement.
{"formula": "C16H28N6O16U2", "space_group": "P-1", "property": "band gap", "method": {"name": "HSE06, without phonons or spin–orbit coupling, but for the values that name the coupling", "program": "dft", "known_error": ""}, "notes": ["The change that spin–orbit coupling makes to the gap is from HSE06 made self-consistent with it.", "Coordinates of k are in the reciprocal axes of the conventional cell."], "values": {"band_gap_eV": 3.53, "gap_type": "direct", "valence_top_at": "zone-boundary point k = (0, 0, 0.5)", "conduction_bottom_at": "zone-boundary point k = (0, 0, 0.5)", "least_direct_gap_eV": 3.53, "band_gap_with_spin_orbit_eV": 3.32, "least_direct_gap_with_spin_orbit_eV": 3.32}, "structure": {"cell": {"a": 8.69, "b": 8.647, "c": 9.474, "alpha": 68.29, "beta": 81.19, "gamma": 69.05}, "sites": [["N", "2i", -0.0046, 0.3159, 0.0188], ["N", "2i", 0.1244, 0.8529, 0.3063], ["N", "2i", 0.3949, 0.2384, 0.4039], ["H", "2i", 0.0434, 0.2121, 0.3719], ["H", "2i", 0.0823, 0.5873, 0.6089], ["H", "2i", 0.1206, 0.8928, 0.1911], ["H", "2i", 0.1891, 0.8807, 0.6034], ["H", "2i", 0.1795, 0.4583, 0.354], ["H", "2i", 0.2757, 0.9743, 0.3453], ["H", "2i", 0.3119, 0.6646, 0.6183], ["H", "2i", 0.3039, 0.6137, 0.1334], ["H", "2i", 0.3292, 0.47, 0.4539], ["H", "2i", 0.3768, 0.7554, 0.3533], ["H", "2i", 0.3865, 0.1482, 0.5085], ["H", "2i", 0.4002, 0.3475, 0.071], ["H", "2i", 0.4023, 0.6584, 0.8981], ["H", "2i", 0.4876, 0.553, 0.2271], ["U", "2i", 0.2747, 0.1207, 0.8643], ["C", "2i", 0.0116, 0.793, 0.398], ["C", "2i", 0.0586, 0.7297, 0.5607], ["C", "2i", 0.2135, 0.7784, 0.554], ["C", "2i", 0.262, 0.8443, 0.3834], ["C", "2i", 0.3116, 0.4276, 0.3641], ["C", "2i", 0.394, 0.5046, 0.2111], ["C", "2i", 0.4752, 0.3493, 0.1531], ["C", "2i", 0.4864, 0.191, 0.2926], ["O", "2i", 0.0105, 0.6748, 0.1176], ["O", "2i", 0.1228, 0.6116, 0.9152], ["O", "2i", 0.1159, 0.2131, 0.6428], ["O", "2i", 0.1347, 0.2246, 0.0813], ["O", "2i", 0.1974, 0.9401, 0.9612], ["O", "2i", 0.337, 0.3091, 0.7593], ["O", "2i", 0.4299, 0.9667, 0.6928], ["O", "2i", 0.4562, 0.0399, 0.0548]], "relaxed_in": "r²SCAN+rVV10", "starting_structure": "a measured one from the Crystallography Open Database"}, "ground_state": {"method": "r²SCAN+rVV10", "program": "dft", "energy_above_hull_meV_per_atom": 290, "band_gap_eV": 2.02, "band_gap_with_spin_orbit_eV": 1.83, "magnetic_order": "none"}, "notes_on_the_results": {"notes": ["The valence bands are as high at the zone-boundary point k = (0.5, 0.5, 0.5), to within 0.01 eV.", "A uranyl group also absorbs light from about 2.5 eV (Skrodzki et al., 2018, Sci. Rep. 8, 11629), by an excitation within the group, which a band gap leaves out."]}, "run_times": {"this_property": ["HSE06 single point with band energies (68 atoms, 18 k-points, bands at 6 k-points): 9.5 min on 32 vCPUs (Intel Xeon).", "HSE06 single point with band energies (68 atoms, 8 k-points, bands at 2 k-points): 8.4 min on 16 vCPUs (Intel Xeon).", "HSE06+SOC single point with band energies (68 atoms, 8 k-points, bands at 2 k-points): 1.9 h on 8 vCPUs (Intel Xeon).", "Together these used 23 vCPU-hours."]}}